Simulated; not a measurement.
{"material": "amorphous Ge₀.₆Sc₀.₄O₁.₈ on GaN", "family": "amorphous insulators on GaN and silicon carbide", "design": {"channel": "GaN", "host": "Ge", "guest": "Sc", "share": 0.4, "nitrogen": 0}, "what": "one periodic stack of amorphous Ge₀.₆Sc₀.₄O₁.₈ and GaN(0001), with two interfaces", "formula": "Ga120Sc16Ge24H18N120O81", "method": "Quenched from the melt with the learned potential PET-MAD, and partly relaxed in r²SCAN with the channel's inner planes held. The barriers use this stack's line-up, HSE06 edges for the channel, and dielectric-dependent PBE0 edges for the vibrating glass. The channel is two mirrored halves, whose backs are capped with hydrogen and face each other across a gap.", "check_against_measurements": {"summary": "Barriers for holes were compared with 18 photoemission values from three groups, mostly of simple oxides on GaN. A change of insulator within one group's values was 0.63 eV off, against 1.03 eV for predicting no change, but among the metal oxides alone it was hardly better than predicting no change. Barriers for electrons failed the same check (1.6 eV off, no better than no change), and oxynitrides, the interface's own dipole and the other properties are unchecked.", "properties": {"barrier for holes": {"bar": "missed, with an error in a change of 0.63 eV, where 0.5 was allowed and predicting no change gives 1.03", "least_change_taken_as_resolved": "0.65 eV"}}, "failed": {"barrier for electrons": "an error in a change of 1.63 eV, against a bar of 0.50 and 1.60 for predicting no change"}}, "known_limit": "Against 12 measured cases on GaN and SiC, ten of this method's conduction edges were within about 0.8 eV, as often high as low. MgO's was about 3 eV too low, and that of an oxide of Al and Ti 1.5 eV too high. So a change in the barrier for electrons between insulators was no better than predicting none.", "caveats": ["By our own rule, a cell is partly crystallised if its cations' strongest Bragg peak is over half a perfect crystal's. Glassy ones have 0.15 to 0.4 of it, and some lie between.", "The hybrid's gaps of these glasses can miss those of real films by about 2 eV either way. Silica's is 9.9 eV against a measured 8.9 (Afanas'ev and Stesmans, 2000), and MgO's barriers on GaN are 2.3 eV for holes and 0.1 for electrons, against a measured 1.2 and 2.8 (Supardan and colleagues, 2019)."], "quench_ps": 13.8, "partly_crystallised": false, "strongest_bragg_peak_of_the_cations": 0.266, "barriers_ev": {"electrons": 1.501, "holes": 1.454}, "r2scan_gap_at_one_k_point_ev": 2.164, "largest_force_left_ev_angstrom": 0.121, "structure_from_learned_potential": {"lattice_angstrom": [[9.567, 5.524, 0.0], [-9.567, 5.524, 0.0], [0.0, 0.0, 46.838]], "sites_fractional": [["Ga", 0.9992, 0.4928, 0.5982], ["Ga", 0.1682, 0.8294, 0.5982], ["Ga", 0.997, 0.991, 0.5983], ["Ga", 0.1616, 0.3255, 0.5982], ["Ga", 0.3309, 0.6589, 0.5979], ["Ga", 0.3344, 0.1584, 0.6012], ["Ga", 0.4987, 0.4924, 0.5975], ["Ga", 0.6696, 0.8271, 0.5991], ["Ga", 0.4992, 0.9899, 0.5995], ["Ga", 0.6672, 0.3269, 0.5999], ["Ga", 0.8424, 0.6627, 0.5998], ["Ga", 0.8335, 0.1606, 0.5995], ["N", 0.1669, 0.6614, 0.5851], ["N", 0.3361, 0.9954, 0.5852], ["N", 0.1672, 0.1615, 0.5868], ["N", 0.3286, 0.4923, 0.5848], ["N", 0.4996, 0.8235, 0.5851], ["N", 0.4993, 0.3244, 0.5858], ["N", 0.6709, 0.6597, 0.5865], ["N", 0.8321, 0.9944, 0.5849], ["N", 0.6655, 0.1581, 0.5861], ["N", 0.8328, 0.4927, 0.585], ["N", 0.0031, 0.8294, 0.5841], ["N", 0.9986, 0.3268, 0.5848], ["Ga", 0.1668, 0.6663, 0.5435], ["Ga", 0.334, 0.9997, 0.5439], ["Ga", 0.1672, 0.1658, 0.5442], ["Ga", 0.3325, 0.4992, 0.5432], ["Ga", 0.5002, 0.8325, 0.5436], ["Ga", 0.5, 0.3312, 0.5441], ["Ga", 0.668, 0.6662, 0.5442], ["Ga", 0.833, 0.9994, 0.5436], ["Ga", 0.6665, 0.1655, 0.5443], ["Ga", 0.8329, 0.4991, 0.5438], ["Ga", 0.0003, 0.8326, 0.5433], ["Ga", 0.9996, 0.3325, 0.5434], ["N", 0.0, 0.5, 0.5299], ["N", 0.1667, 0.8333, 0.5299], ["N", 0.0, 0.0, 0.5299], ["N", 0.1667, 0.3333, 0.5299], ["N", 0.3333, 0.6667, 0.5299], ["N", 0.3333, 0.1667, 0.5299], ["N", 0.5, 0.5, 0.5299], ["N", 0.6667, 0.8333, 0.5299], ["N", 0.5, 0.0, 0.5299], ["N", 0.6667, 0.3333, 0.5299], ["N", 0.8333, 0.6667, 0.5299], ["N", 0.8333, 0.1667, 0.5299], ["Ga", 0.0, 0.5, 0.4881], ["Ga", 0.1667, 0.8333, 0.4881], ["Ga", 0.0, 0.0, 0.4881], ["Ga", 0.1667, 0.3333, 0.4881], ["Ga", 0.3333, 0.6667, 0.4881], ["Ga", 0.3333, 0.1667, 0.4881], ["Ga", 0.5, 0.5, 0.4881], ["Ga", 0.6667, 0.8333, 0.4881], ["Ga", 0.5, 0.0, 0.4881], ["Ga", 0.6667, 0.3333, 0.4881], ["Ga", 0.8333, 0.6667, 0.4881], ["Ga", 0.8333, 0.1667, 0.4881], ["N", 0.1667, 0.6667, 0.4745], ["N", 0.3333, 1.0, 0.4745], ["N", 0.1667, 0.1667, 0.4745], ["N", 0.3333, 0.5, 0.4745], ["N", 0.5, 0.8333, 0.4745], ["N", 0.5, 0.3333, 0.4745], ["N", 0.6667, 0.6667, 0.4745], ["N", 0.8333, 1.0, 0.4745], ["N", 0.6667, 0.1667, 0.4745], ["N", 0.8333, 0.5, 0.4745], ["N", 0.0, 0.8333, 0.4745], ["N", 1.0, 0.3333, 0.4745], ["Ga", 0.1667, 0.6667, 0.4327], ["Ga", 0.3333, 1.0, 0.4327], ["Ga", 0.1667, 0.1667, 0.4327], ["Ga", 0.3333, 0.5, 0.4327], ["Ga", 0.5, 0.8333, 0.4327], ["Ga", 0.5, 0.3333, 0.4327], ["Ga", 0.6667, 0.6667, 0.4327], ["Ga", 0.8333, 1.0, 0.4327], ["Ga", 0.6667, 0.1667, 0.4327], ["Ga", 0.8333, 0.5, 0.4327], ["Ga", 0.0, 0.8333, 0.4327], ["Ga", 1.0, 0.3333, 0.4327], ["N", 0.0, 0.5, 0.419], ["N", 0.1667, 0.8333, 0.419], ["N", 0.0, 0.0, 0.419], ["N", 0.1667, 0.3333, 0.419], ["N", 0.3333, 0.6667, 0.419], ["N", 0.3333, 0.1667, 0.419], ["N", 0.5, 0.5, 0.419], ["N", 0.6667, 0.8333, 0.419], ["N", 0.5, 0.0, 0.419], ["N", 0.6667, 0.3333, 0.419], ["N", 0.8333, 0.6667, 0.419], ["N", 0.8333, 0.1667, 0.419], ["Ga", 0.0, 0.5, 0.3772], ["Ga", 0.1667, 0.8333, 0.3772], ["Ga", 0.0, 0.0, 0.3772], ["Ga", 0.1667, 0.3333, 0.3772], ["Ga", 0.3333, 0.6667, 0.3772], ["Ga", 0.3333, 0.1667, 0.3772], ["Ga", 0.5, 0.5, 0.3772], ["Ga", 0.6667, 0.8333, 0.3772], ["Ga", 0.5, 0.0, 0.3772], ["Ga", 0.6667, 0.3333, 0.3772], ["Ga", 0.8333, 0.6667, 0.3772], ["Ga", 0.8333, 0.1667, 0.3772], ["N", 0.1667, 0.6667, 0.3636], ["N", 0.3333, 1.0, 0.3636], ["N", 0.1667, 0.1667, 0.3636], ["N", 0.3333, 0.5, 0.3636], ["N", 0.5, 0.8333, 0.3636], ["N", 0.5, 0.3333, 0.3636], ["N", 0.6667, 0.6667, 0.3636], ["N", 0.8333, 1.0, 0.3636], ["N", 0.6667, 0.1667, 0.3636], ["N", 0.8333, 0.5, 0.3636], ["N", 0.0, 0.8333, 0.3636], ["N", 1.0, 0.3333, 0.3636], ["H", 0.3333, 1.0, 0.3418], ["H", 0.1667, 0.1667, 0.3418], ["H", 0.3333, 0.5, 0.3418], ["H", 0.5, 0.8333, 0.3418], ["H", 0.6667, 0.6667, 0.3418], ["H", 0.6667, 0.1667, 0.3418], ["H", 0.8333, 0.5, 0.3418], ["H", 0.0, 0.8333, 0.3418], ["H", 1.0, 0.3333, 0.3418], ["Ga", 0.0006, 0.4977, 0.0007], ["Ga", 0.1672, 0.8334, 0.9997], ["Ga", 0.0024, 0.0018, 0.0001], ["Ga", 0.1642, 0.3323, 0.9987], ["Ga", 0.334, 0.6677, 0.0013], ["Ga", 0.3367, 0.1667, 0.998], ["Ga", 0.5024, 0.5045, 0.9991], ["Ga", 0.6705, 0.8398, 0.0006], ["Ga", 0.5043, 0.0047, 0.0001], ["Ga", 0.6695, 0.337, 0.002], ["Ga", 0.8368, 0.6693, 0.0003], ["Ga", 0.8362, 0.173, 0.0029], ["N", 0.1676, 0.6678, 0.0133], ["N", 0.3335, 0.9985, 0.0131], ["N", 0.1708, 0.1681, 0.0125], ["N", 0.3341, 0.5, 0.0128], ["N", 0.501, 0.8357, 0.0138], ["N", 0.4995, 0.3375, 0.0133], ["N", 0.6699, 0.6708, 0.0131], ["N", 0.8362, 0.0031, 0.0139], ["N", 0.6677, 0.1703, 0.0154], ["N", 0.837, 0.5039, 0.0138], ["N", 0.0022, 0.8341, 0.014], ["N", 0.004, 0.3365, 0.0155], ["Ga", 0.1668, 0.6671, 0.0554], ["Ga", 0.3333, 1.0, 0.0549], ["Ga", 0.1678, 0.1672, 0.0546], ["Ga", 0.3333, 0.4993, 0.055], ["Ga", 0.5003, 0.8341, 0.0555], ["Ga", 0.4991, 0.3336, 0.0551], ["Ga", 0.667, 0.6669, 0.0552], ["Ga", 0.8339, 0.0001, 0.0556], ["Ga", 0.6665, 0.1669, 0.0563], ["Ga", 0.8341, 0.5006, 0.0556], ["Ga", 0.0005, 0.8335, 0.0555], ["Ga", 0.0012, 0.334, 0.0562], ["N", 0.0, 0.5, 0.0691], ["N", 0.1667, 0.8333, 0.0691], ["N", 0.0, 0.0, 0.0691], ["N", 0.1667, 0.3333, 0.0691], ["N", 0.3333, 0.6667, 0.0691], ["N", 0.3333, 0.1667, 0.0691], ["N", 0.5, 0.5, 0.0691], ["N", 0.6667, 0.8333, 0.0691], ["N", 0.5, 0.0, 0.0691], ["N", 0.6667, 0.3333, 0.0691], ["N", 0.8333, 0.6667, 0.0691], ["N", 0.8333, 0.1667, 0.0691], ["Ga", 0.0, 0.5, 0.1109], ["Ga", 0.1667, 0.8333, 0.1109], ["Ga", 0.0, 0.0, 0.1109], ["Ga", 0.1667, 0.3333, 0.1109], ["Ga", 0.3333, 0.6667, 0.1109], ["Ga", 0.3333, 0.1667, 0.1109], ["Ga", 0.5, 0.5, 0.1109], ["Ga", 0.6667, 0.8333, 0.1109], ["Ga", 0.5, 0.0, 0.1109], ["Ga", 0.6667, 0.3333, 0.1109], ["Ga", 0.8333, 0.6667, 0.1109], ["Ga", 0.8333, 0.1667, 0.1109], ["N", 0.1667, 0.6667, 0.1246], ["N", 0.3333, 1.0, 0.1246], ["N", 0.1667, 0.1667, 0.1246], ["N", 0.3333, 0.5, 0.1246], ["N", 0.5, 0.8333, 0.1246], ["N", 0.5, 0.3333, 0.1246], ["N", 0.6667, 0.6667, 0.1246], ["N", 0.8333, 1.0, 0.1246], ["N", 0.6667, 0.1667, 0.1246], ["N", 0.8333, 0.5, 0.1246], ["N", 0.0, 0.8333, 0.1246], ["N", 1.0, 0.3333, 0.1246], ["Ga", 0.1667, 0.6667, 0.1663], ["Ga", 0.3333, 1.0, 0.1663], ["Ga", 0.1667, 0.1667, 0.1663], ["Ga", 0.3333, 0.5, 0.1663], ["Ga", 0.5, 0.8333, 0.1663], ["Ga", 0.5, 0.3333, 0.1663], ["Ga", 0.6667, 0.6667, 0.1663], ["Ga", 0.8333, 1.0, 0.1663], ["Ga", 0.6667, 0.1667, 0.1663], ["Ga", 0.8333, 0.5, 0.1663], ["Ga", 0.0, 0.8333, 0.1663], ["Ga", 1.0, 0.3333, 0.1663], ["N", 0.0, 0.5, 0.18], ["N", 0.1667, 0.8333, 0.18], ["N", 0.0, 0.0, 0.18], ["N", 0.1667, 0.3333, 0.18], ["N", 0.3333, 0.6667, 0.18], ["N", 0.3333, 0.1667, 0.18], ["N", 0.5, 0.5, 0.18], ["N", 0.6667, 0.8333, 0.18], ["N", 0.5, 0.0, 0.18], ["N", 0.6667, 0.3333, 0.18], ["N", 0.8333, 0.6667, 0.18], ["N", 0.8333, 0.1667, 0.18], ["Ga", 0.0, 0.5, 0.2218], ["Ga", 0.1667, 0.8333, 0.2218], ["Ga", 0.0, 0.0, 0.2218], ["Ga", 0.1667, 0.3333, 0.2218], ["Ga", 0.3333, 0.6667, 0.2218], ["Ga", 0.3333, 0.1667, 0.2218], ["Ga", 0.5, 0.5, 0.2218], ["Ga", 0.6667, 0.8333, 0.2218], ["Ga", 0.5, 0.0, 0.2218], ["Ga", 0.6667, 0.3333, 0.2218], ["Ga", 0.8333, 0.6667, 0.2218], ["Ga", 0.8333, 0.1667, 0.2218], ["N", 0.1667, 0.6667, 0.2355], ["N", 0.3333, 1.0, 0.2355], ["N", 0.1667, 0.1667, 0.2355], ["N", 0.3333, 0.5, 0.2355], ["N", 0.5, 0.8333, 0.2355], ["N", 0.5, 0.3333, 0.2355], ["N", 0.6667, 0.6667, 0.2355], ["N", 0.8333, 1.0, 0.2355], ["N", 0.6667, 0.1667, 0.2355], ["N", 0.8333, 0.5, 0.2355], ["N", 0.0, 0.8333, 0.2355], ["N", 1.0, 0.3333, 0.2355], ["H", 0.3333, 1.0, 0.2572], ["H", 0.1667, 0.1667, 0.2572], ["H", 0.3333, 0.5, 0.2572], ["H", 0.5, 0.8333, 0.2572], ["H", 0.6667, 0.6667, 0.2572], ["H", 0.6667, 0.1667, 0.2572], ["H", 0.8333, 0.5, 0.2572], ["H", 0.0, 0.8333, 0.2572], ["H", 1.0, 0.3333, 0.2572], ["O", 0.7924, 0.2494, 0.7488], ["O", 0.0025, 0.8558, 0.7374], ["O", 0.345, 0.2342, 0.7222], ["Ge", 0.5069, 0.8157, 0.6523], ["O", 0.1321, 0.7087, 0.8964], ["O", 0.3952, 0.7503, 0.8232], ["Sc", 0.9405, 0.6888, 0.7115], ["Ge", 0.2129, 0.1613, 0.8716], ["O", 0.0865, 0.791, 0.7913], ["Ge", 0.6798, 0.3494, 0.6731], ["Sc", 0.2959, 0.8678, 0.7795], ["O", 0.5276, 0.5528, 0.9588], ["Ge", 0.5253, 0.1919, 0.9462], ["Ge", 0.9546, 0.8173, 0.7728], ["O", 0.3439, 0.6743, 0.9603], ["O", 0.5359, 0.3257, 0.9165], ["O", 0.006, 0.8631, 0.9094], ["Ge", 0.9993, 0.8361, 0.9463], ["Sc", 0.6565, 0.7708, 0.7117], ["Sc", 0.1119, 0.9664, 0.8205], ["O", 0.9963, 0.1074, 0.6841], ["O", 0.6904, 0.7844, 0.7539], ["O", 0.5671, 0.494, 0.8137], ["Ge", 0.6637, 0.3084, 0.8961], ["O", 0.3426, 0.2502, 0.7936], ["Ge", 0.1031, 0.8385, 0.8824], ["O", 0.0982, 0.4684, 0.9138], ["O", 0.7288, 0.0124, 0.7229], ["O", 0.6505, 0.8147, 0.6383], ["O", 0.6961, 0.6632, 0.9063], ["O", 0.8565, 0.1612, 0.638], ["Sc", 0.4425, 0.0862, 0.8456], ["O", 0.1414, 0.2181, 0.8967], ["Ge", 0.7912, 0.3998, 0.7612], ["O", 0.8187, 0.6645, 0.7887], ["O", 0.4585, 0.8294, 0.7643], ["O", 0.9005, 0.2114, 0.9156], ["O", 0.1794, 0.8175, 0.6374], ["O", 0.1351, 0.8034, 0.9589], ["O", 0.35, 0.6411, 0.6404], ["O", 0.8487, 0.1955, 0.9644], ["O", 0.6124, 0.3674, 0.7635], ["O", 0.9051, 0.279, 0.8589], ["O", 0.6603, 0.35, 0.963], ["O", 0.8167, 0.4569, 0.9069], ["Sc", 0.1659, 0.6438, 0.9356], ["Sc", 0.7692, 0.3011, 0.832], ["Ge", 0.3527, 0.6403, 0.7607], ["O", 0.8897, 0.6671, 0.6374], ["O", 0.12, 0.9487, 0.6838], ["O", 0.2734, 0.4383, 0.8292], ["Sc", 0.7195, 0.0548, 0.9349], ["O", 0.2319, 0.8328, 0.7378], ["Ge", 0.4464, 0.3966, 0.7068], ["O", 0.4943, 0.7318, 0.9112], ["O", 0.2908, 0.6084, 0.7267], ["O", 0.0273, 0.7949, 0.8486], ["O", 0.6178, 0.766, 0.8554], ["O", 0.4262, 0.5543, 0.7771], ["O", 0.0903, 0.6806, 0.6864], ["O", 0.6169, 0.1529, 0.9164], ["Ge", 0.2515, 0.5813, 0.8202], ["Ge", 0.6543, 0.7812, 0.8917], ["O", 0.6482, 0.8497, 0.9606], ["O", 0.6167, 0.2609, 0.8617], ["Sc", 0.9451, 0.1413, 0.8796], ["O", 0.986, 0.9665, 0.7911], ["O", 0.993, 0.9743, 0.9615], ["O", 0.5721, 0.1924, 0.8094], ["O", 0.3321, 0.4449, 0.689], ["Ge", 0.9845, 0.233, 0.6633], ["O", 0.1437, 0.3253, 0.9602], ["Sc", 0.2643, 0.0252, 0.7231], ["O", 0.4496, 0.4502, 0.6347], ["Sc", 0.6694, 0.9426, 0.7663], ["O", 0.9349, 0.299, 0.6927], ["O", 0.3621, 0.1528, 0.9596], ["O", 0.8543, 0.4896, 0.8495], ["Sc", 0.2868, 0.759, 0.7054], ["O", 0.678, 0.9577, 0.8082], ["O", 0.7664, 0.9598, 0.8994], ["Ge", 0.3949, 0.3826, 0.8207], ["O", 0.1119, 0.5723, 0.8391], ["O", 0.1525, 0.338, 0.6417], ["O", 0.0208, 0.4924, 0.6372], ["O", 0.6862, 0.3128, 0.6378], ["O", 0.3934, 0.0681, 0.7603], ["Sc", 0.9946, 0.4816, 0.8764], ["O", 0.0636, 0.0779, 0.8492], ["Ge", 0.2586, 0.9678, 0.6588], ["Sc", 0.6154, 0.5751, 0.7722], ["O", 0.6555, 0.2123, 0.6961], ["O", 0.2118, 0.6104, 0.7845], ["O", 0.8495, 0.6771, 0.9594], ["O", 0.5409, 0.0439, 0.9617], ["O", 0.3506, 0.9669, 0.6895], ["O", 0.8732, 0.5477, 0.7407], ["Ge", 0.5637, 0.8683, 0.836], ["O", 0.4974, 0.7903, 0.6891], ["O", 0.0153, 0.4891, 0.9614], ["O", 0.366, 0.2631, 0.851], ["O", 0.8319, 0.8002, 0.691], ["O", 0.966, 0.9519, 0.6357], ["Ge", 0.0087, 0.3332, 0.9424], ["O", 0.4752, 0.9427, 0.6382], ["O", 0.3188, 0.1216, 0.6398], ["O", 0.3038, 0.9857, 0.8155], ["O", 0.2522, 0.0166, 0.8768], ["O", 0.5455, 0.3808, 0.6799], ["O", 0.5365, 0.983, 0.8564], ["Ge", 0.9647, 0.9447, 0.6719], ["Sc", 0.9531, 0.6168, 0.8179], ["Ge", 0.7816, 0.1856, 0.7131], ["O", 0.8371, 0.506, 0.6821], ["Ge", 0.4759, 0.2159, 0.7821], ["O", 0.8605, 0.4239, 0.7957], ["Sc", 0.6912, 0.5245, 0.9326], ["Ge", 0.5042, 0.6927, 0.9468], ["O", 0.5651, 0.5553, 0.7247], ["Ge", 0.3284, 0.471, 0.653], ["Ge", 0.9784, 0.5994, 0.6562]]}, "structure_after_r2scan": {"lattice_angstrom": [[9.567, 5.524, 0.0], [-9.567, 5.524, 0.0], [0.0, 0.0, 46.838]], "sites_fractional": [["Ga", 0.9993, 0.4965, 0.5989], ["Ga", 0.1674, 0.8325, 0.5975], ["Ga", 0.9983, 0.9933, 0.5974], ["Ga", 0.162, 0.3274, 0.5987], ["Ga", 0.3302, 0.661, 0.5975], ["Ga", 0.3371, 0.163, 0.6003], ["Ga", 0.4966, 0.4936, 0.5979], ["Ga", 0.6671, 0.8305, 0.6001], ["Ga", 0.4964, 0.9926, 0.5991], ["Ga", 0.6683, 0.3305, 0.6005], ["Ga", 0.8401, 0.6639, 0.5996], ["Ga", 0.8337, 0.1627, 0.6002], ["N", 0.1667, 0.6643, 0.585], ["N", 0.3349, 0.9976, 0.5845], ["N", 0.1691, 0.1651, 0.5865], ["N", 0.3276, 0.4943, 0.5847], ["N", 0.4987, 0.8269, 0.5852], ["N", 0.5019, 0.3291, 0.5856], ["N", 0.6684, 0.6628, 0.5871], ["N", 0.8312, 0.9961, 0.5853], ["N", 0.6652, 0.1604, 0.5868], ["N", 0.8332, 0.4951, 0.585], ["N", 0.0013, 0.8305, 0.5839], ["N", 0.9988, 0.3295, 0.5855], ["Ga", 0.1666, 0.6665, 0.5435], ["Ga", 0.3338, 1.0, 0.5435], ["Ga", 0.1678, 0.1668, 0.5441], ["Ga", 0.3322, 0.4992, 0.5432], ["Ga", 0.5002, 0.833, 0.5437], ["Ga", 0.5006, 0.3321, 0.5441], ["Ga", 0.6677, 0.6667, 0.5445], ["Ga", 0.8325, 0.9997, 0.5439], ["Ga", 0.6665, 0.166, 0.5446], ["Ga", 0.833, 0.4993, 0.5439], ["Ga", 1.0, 0.8327, 0.5431], ["Ga", 0.9996, 0.3329, 0.5438], ["N", 0.0, 0.5, 0.5299], ["N", 0.1667, 0.8333, 0.5299], ["N", 0.0, 0.0, 0.5299], ["N", 0.1667, 0.3333, 0.5299], ["N", 0.3333, 0.6667, 0.5299], ["N", 0.3333, 0.1667, 0.5299], ["N", 0.5, 0.5, 0.5299], ["N", 0.6667, 0.8333, 0.5299], ["N", 0.5, 0.0, 0.5299], ["N", 0.6667, 0.3333, 0.5299], ["N", 0.8333, 0.6667, 0.5299], ["N", 0.8333, 0.1667, 0.5299], ["Ga", 0.0, 0.5, 0.4881], ["Ga", 0.1667, 0.8333, 0.4881], ["Ga", 0.0, 0.0, 0.4881], ["Ga", 0.1667, 0.3333, 0.4881], ["Ga", 0.3333, 0.6667, 0.4881], ["Ga", 0.3333, 0.1667, 0.4881], ["Ga", 0.5, 0.5, 0.4881], ["Ga", 0.6667, 0.8333, 0.4881], ["Ga", 0.5, 0.0, 0.4881], ["Ga", 0.6667, 0.3333, 0.4881], ["Ga", 0.8333, 0.6667, 0.4881], ["Ga", 0.8333, 0.1667, 0.4881], ["N", 0.1667, 0.6667, 0.4745], ["N", 0.3333, 1.0, 0.4745], ["N", 0.1667, 0.1667, 0.4745], ["N", 0.3333, 0.5, 0.4745], ["N", 0.5, 0.8333, 0.4745], ["N", 0.5, 0.3333, 0.4745], ["N", 0.6667, 0.6667, 0.4745], ["N", 0.8333, 1.0, 0.4745], ["N", 0.6667, 0.1667, 0.4745], ["N", 0.8333, 0.5, 0.4745], ["N", 0.0, 0.8333, 0.4745], ["N", 1.0, 0.3333, 0.4745], ["Ga", 0.1667, 0.6667, 0.4327], ["Ga", 0.3333, 1.0, 0.4327], ["Ga", 0.1667, 0.1667, 0.4327], ["Ga", 0.3333, 0.5, 0.4327], ["Ga", 0.5, 0.8333, 0.4327], ["Ga", 0.5, 0.3333, 0.4327], ["Ga", 0.6667, 0.6667, 0.4327], ["Ga", 0.8333, 1.0, 0.4327], ["Ga", 0.6667, 0.1667, 0.4327], ["Ga", 0.8333, 0.5, 0.4327], ["Ga", 0.0, 0.8333, 0.4327], ["Ga", 1.0, 0.3333, 0.4327], ["N", 0.0, 0.5, 0.419], ["N", 0.1667, 0.8333, 0.419], ["N", 0.0, 0.0, 0.419], ["N", 0.1667, 0.3333, 0.419], ["N", 0.3333, 0.6667, 0.419], ["N", 0.3333, 0.1667, 0.419], ["N", 0.5, 0.5, 0.419], ["N", 0.6667, 0.8333, 0.419], ["N", 0.5, 0.0, 0.419], ["N", 0.6667, 0.3333, 0.419], ["N", 0.8333, 0.6667, 0.419], ["N", 0.8333, 0.1667, 0.419], ["Ga", 0.0, 0.5, 0.3772], ["Ga", 0.1667, 0.8333, 0.3772], ["Ga", 0.0, 0.0, 0.3772], ["Ga", 0.1667, 0.3333, 0.3772], ["Ga", 0.3333, 0.6667, 0.3772], ["Ga", 0.3333, 0.1667, 0.3772], ["Ga", 0.5, 0.5, 0.3772], ["Ga", 0.6667, 0.8333, 0.3772], ["Ga", 0.5, 0.0, 0.3772], ["Ga", 0.6667, 0.3333, 0.3772], ["Ga", 0.8333, 0.6667, 0.3772], ["Ga", 0.8333, 0.1667, 0.3772], ["N", 0.1667, 0.6667, 0.3636], ["N", 0.3333, 1.0, 0.3636], ["N", 0.1667, 0.1667, 0.3636], ["N", 0.3333, 0.5, 0.3636], ["N", 0.5, 0.8333, 0.3636], ["N", 0.5, 0.3333, 0.3636], ["N", 0.6667, 0.6667, 0.3636], ["N", 0.8333, 1.0, 0.3636], ["N", 0.6667, 0.1667, 0.3636], ["N", 0.8333, 0.5, 0.3636], ["N", 0.0, 0.8333, 0.3636], ["N", 1.0, 0.3333, 0.3636], ["H", 0.3333, 1.0, 0.3418], ["H", 0.1667, 0.1667, 0.3418], ["H", 0.3333, 0.5, 0.3418], ["H", 0.5, 0.8333, 0.3418], ["H", 0.6667, 0.6667, 0.3418], ["H", 0.6667, 0.1667, 0.3418], ["H", 0.8333, 0.5, 0.3418], ["H", 0.0, 0.8333, 0.3418], ["H", 1.0, 0.3333, 0.3418], ["Ga", 0.9994, 0.5002, 0.0004], ["Ga", 0.1652, 0.8353, 0.9994], ["Ga", 0.0007, 0.0037, 0.0002], ["Ga", 0.1623, 0.3345, 0.998], ["Ga", 0.3322, 0.6699, 0.0009], ["Ga", 0.3342, 0.1688, 0.9985], ["Ga", 0.5008, 0.5067, 0.9988], ["Ga", 0.6686, 0.8416, 0.0004], ["Ga", 0.5026, 0.007, 0.0004], ["Ga", 0.6679, 0.3388, 0.0016], ["Ga", 0.8346, 0.6705, 0.9999], ["Ga", 0.8354, 0.1753, 0.0031], ["N", 0.1664, 0.6701, 0.0131], ["N", 0.3314, 0.0002, 0.0132], ["N", 0.1686, 0.1707, 0.0125], ["N", 0.3327, 0.5021, 0.0124], ["N", 0.4994, 0.8374, 0.0138], ["N", 0.4983, 0.3397, 0.0133], ["N", 0.6685, 0.6726, 0.0129], ["N", 0.8344, 0.0046, 0.0139], ["N", 0.6668, 0.1727, 0.0154], ["N", 0.8356, 0.5056, 0.0136], ["N", 0.0004, 0.8353, 0.0139], ["N", 0.0036, 0.3394, 0.0154], ["Ga", 0.1666, 0.6673, 0.0552], ["Ga", 0.3329, 0.9999, 0.055], ["Ga", 0.1675, 0.1678, 0.0546], ["Ga", 0.333, 0.4994, 0.0547], ["Ga", 0.4999, 0.8342, 0.0555], ["Ga", 0.499, 0.3341, 0.0551], ["Ga", 0.6668, 0.6671, 0.0551], ["Ga", 0.8336, 0.0002, 0.0556], ["Ga", 0.6664, 0.1673, 0.0562], ["Ga", 0.8339, 0.5008, 0.0555], ["Ga", 0.0002, 0.8334, 0.0554], ["Ga", 0.0014, 0.3345, 0.0561], ["N", 0.0, 0.5, 0.0691], ["N", 0.1667, 0.8333, 0.0691], ["N", 0.0, 0.0, 0.0691], ["N", 0.1667, 0.3333, 0.0691], ["N", 0.3333, 0.6667, 0.0691], ["N", 0.3333, 0.1667, 0.0691], ["N", 0.5, 0.5, 0.0691], ["N", 0.6667, 0.8333, 0.0691], ["N", 0.5, 0.0, 0.0691], ["N", 0.6667, 0.3333, 0.0691], ["N", 0.8333, 0.6667, 0.0691], ["N", 0.8333, 0.1667, 0.0691], ["Ga", 0.0, 0.5, 0.1109], ["Ga", 0.1667, 0.8333, 0.1109], ["Ga", 0.0, 0.0, 0.1109], ["Ga", 0.1667, 0.3333, 0.1109], ["Ga", 0.3333, 0.6667, 0.1109], ["Ga", 0.3333, 0.1667, 0.1109], ["Ga", 0.5, 0.5, 0.1109], ["Ga", 0.6667, 0.8333, 0.1109], ["Ga", 0.5, 0.0, 0.1109], ["Ga", 0.6667, 0.3333, 0.1109], ["Ga", 0.8333, 0.6667, 0.1109], ["Ga", 0.8333, 0.1667, 0.1109], ["N", 0.1667, 0.6667, 0.1246], ["N", 0.3333, 1.0, 0.1246], ["N", 0.1667, 0.1667, 0.1246], ["N", 0.3333, 0.5, 0.1246], ["N", 0.5, 0.8333, 0.1246], ["N", 0.5, 0.3333, 0.1246], ["N", 0.6667, 0.6667, 0.1246], ["N", 0.8333, 1.0, 0.1246], ["N", 0.6667, 0.1667, 0.1246], ["N", 0.8333, 0.5, 0.1246], ["N", 0.0, 0.8333, 0.1246], ["N", 1.0, 0.3333, 0.1246], ["Ga", 0.1667, 0.6667, 0.1663], ["Ga", 0.3333, 1.0, 0.1663], ["Ga", 0.1667, 0.1667, 0.1663], ["Ga", 0.3333, 0.5, 0.1663], ["Ga", 0.5, 0.8333, 0.1663], ["Ga", 0.5, 0.3333, 0.1663], ["Ga", 0.6667, 0.6667, 0.1663], ["Ga", 0.8333, 1.0, 0.1663], ["Ga", 0.6667, 0.1667, 0.1663], ["Ga", 0.8333, 0.5, 0.1663], ["Ga", 0.0, 0.8333, 0.1663], ["Ga", 1.0, 0.3333, 0.1663], ["N", 0.0, 0.5, 0.18], ["N", 0.1667, 0.8333, 0.18], ["N", 0.0, 0.0, 0.18], ["N", 0.1667, 0.3333, 0.18], ["N", 0.3333, 0.6667, 0.18], ["N", 0.3333, 0.1667, 0.18], ["N", 0.5, 0.5, 0.18], ["N", 0.6667, 0.8333, 0.18], ["N", 0.5, 0.0, 0.18], ["N", 0.6667, 0.3333, 0.18], ["N", 0.8333, 0.6667, 0.18], ["N", 0.8333, 0.1667, 0.18], ["Ga", 0.0, 0.5, 0.2218], ["Ga", 0.1667, 0.8333, 0.2218], ["Ga", 0.0, 0.0, 0.2218], ["Ga", 0.1667, 0.3333, 0.2218], ["Ga", 0.3333, 0.6667, 0.2218], ["Ga", 0.3333, 0.1667, 0.2218], ["Ga", 0.5, 0.5, 0.2218], ["Ga", 0.6667, 0.8333, 0.2218], ["Ga", 0.5, 0.0, 0.2218], ["Ga", 0.6667, 0.3333, 0.2218], ["Ga", 0.8333, 0.6667, 0.2218], ["Ga", 0.8333, 0.1667, 0.2218], ["N", 0.1667, 0.6667, 0.2355], ["N", 0.3333, 1.0, 0.2355], ["N", 0.1667, 0.1667, 0.2355], ["N", 0.3333, 0.5, 0.2355], ["N", 0.5, 0.8333, 0.2355], ["N", 0.5, 0.3333, 0.2355], ["N", 0.6667, 0.6667, 0.2355], ["N", 0.8333, 1.0, 0.2355], ["N", 0.6667, 0.1667, 0.2355], ["N", 0.8333, 0.5, 0.2355], ["N", 0.0, 0.8333, 0.2355], ["N", 1.0, 0.3333, 0.2355], ["H", 0.3333, 1.0, 0.2572], ["H", 0.1667, 0.1667, 0.2572], ["H", 0.3333, 0.5, 0.2572], ["H", 0.5, 0.8333, 0.2572], ["H", 0.6667, 0.6667, 0.2572], ["H", 0.6667, 0.1667, 0.2572], ["H", 0.8333, 0.5, 0.2572], ["H", 0.0, 0.8333, 0.2572], ["H", 1.0, 0.3333, 0.2572], ["O", 0.7673, 0.2408, 0.7498], ["O", 0.8878, 0.8079, 0.7393], ["O", 0.3671, 0.2666, 0.7222], ["Ge", 0.4941, 0.8175, 0.6537], ["O", 0.1135, 0.7084, 0.8961], ["O", 0.3852, 0.6729, 0.8366], ["Sc", 0.9622, 0.6989, 0.7155], ["Ge", 0.1865, 0.1569, 0.8711], ["O", 0.0437, 0.7908, 0.7894], ["Ge", 0.6941, 0.3705, 0.6735], ["Sc", 0.2486, 0.8674, 0.7749], ["O", 0.5244, 0.5582, 0.9584], ["Ge", 0.5171, 0.1965, 0.9463], ["Ge", 0.8947, 0.8062, 0.7762], ["O", 0.3392, 0.6783, 0.9599], ["O", 0.5233, 0.329, 0.9167], ["O", 0.9923, 0.8648, 0.9095], ["Ge", 0.9934, 0.8384, 0.9462], ["Sc", 0.7163, 0.7967, 0.7178], ["Sc", 0.081, 0.9633, 0.82], ["O", 0.993, 0.1094, 0.6856], ["O", 0.6585, 0.7901, 0.7595], ["O", 0.5166, 0.4918, 0.8127], ["Ge", 0.644, 0.3052, 0.8953], ["O", 0.3177, 0.2409, 0.7896], ["Ge", 0.0846, 0.8373, 0.8818], ["O", 0.0906, 0.4741, 0.913], ["O", 0.7206, 0.0124, 0.7226], ["O", 0.6433, 0.8292, 0.6393], ["O", 0.691, 0.6687, 0.9049], ["O", 0.8519, 0.1684, 0.639], ["Sc", 0.4109, 0.0782, 0.8431], ["O", 0.1251, 0.2253, 0.8958], ["Ge", 0.7761, 0.3979, 0.7616], ["O", 0.7757, 0.6503, 0.7931], ["O", 0.4052, 0.8207, 0.753], ["O", 0.889, 0.223, 0.9155], ["O", 0.1723, 0.8309, 0.6369], ["O", 0.1302, 0.8061, 0.9585], ["O", 0.347, 0.6439, 0.6394], ["O", 0.8472, 0.2004, 0.9648], ["O", 0.5998, 0.3722, 0.7638], ["O", 0.8776, 0.2757, 0.8591], ["O", 0.654, 0.3543, 0.9628], ["O", 0.7992, 0.4539, 0.9058], ["Sc", 0.1615, 0.6492, 0.9344], ["Sc", 0.7442, 0.3004, 0.8319], ["Ge", 0.3056, 0.6294, 0.7578], ["O", 0.8863, 0.6758, 0.6372], ["O", 0.1578, 0.9933, 0.6814], ["O", 0.2082, 0.4016, 0.8209], ["Sc", 0.7124, 0.0632, 0.936], ["O", 0.1738, 0.8502, 0.7342], ["Ge", 0.4668, 0.4275, 0.706], ["O", 0.4899, 0.736, 0.9106], ["O", 0.2049, 0.5906, 0.7279], ["O", 0.007, 0.7925, 0.8482], ["O", 0.6474, 0.8184, 0.8552], ["O", 0.3836, 0.5406, 0.7697], ["O", 0.1038, 0.7071, 0.6851], ["O", 0.6048, 0.1552, 0.9166], ["Ge", 0.2225, 0.569, 0.8216], ["Ge", 0.653, 0.7923, 0.8917], ["O", 0.6426, 0.8539, 0.9607], ["O", 0.588, 0.2459, 0.8618], ["Sc", 0.9232, 0.1417, 0.8799], ["O", 0.9445, 0.9626, 0.793], ["O", 0.9917, 0.9782, 0.9617], ["O", 0.5471, 0.1917, 0.8091], ["O", 0.3475, 0.4729, 0.6898], ["Ge", 0.98, 0.233, 0.6644], ["O", 0.1407, 0.332, 0.9595], ["Sc", 0.2927, 0.0628, 0.7181], ["O", 0.435, 0.444, 0.6343], ["Sc", 0.615, 0.9384, 0.7633], ["O", 0.9285, 0.2988, 0.6938], ["O", 0.3543, 0.1565, 0.96], ["O", 0.8271, 0.4867, 0.8498], ["Sc", 0.2868, 0.773, 0.7076], ["O", 0.5884, 0.9271, 0.8046], ["O", 0.7612, 0.9672, 0.9028], ["Ge", 0.3472, 0.3662, 0.817], ["O", 0.0844, 0.5674, 0.8394], ["O", 0.1483, 0.3421, 0.6434], ["O", 0.0255, 0.5099, 0.6376], ["O", 0.6976, 0.3302, 0.6384], ["O", 0.3891, 0.0698, 0.7579], ["Sc", 0.9704, 0.4777, 0.877], ["O", 0.0314, 0.0676, 0.8506], ["Ge", 0.2882, 0.98, 0.6568], ["Sc", 0.5807, 0.576, 0.7728], ["O", 0.6552, 0.2279, 0.6967], ["O", 0.2128, 0.6462, 0.7885], ["O", 0.8431, 0.6792, 0.959], ["O", 0.5359, 0.0501, 0.9622], ["O", 0.3695, 0.9802, 0.6897], ["O", 0.8782, 0.5464, 0.7429], ["Ge", 0.5225, 0.8471, 0.8371], ["O", 0.4694, 0.7875, 0.6897], ["O", 0.0118, 0.4949, 0.961], ["O", 0.3278, 0.2506, 0.8472], ["O", 0.8646, 0.8113, 0.6882], ["O", 0.9892, 0.9905, 0.6354], ["Ge", 0.0046, 0.34, 0.942], ["O", 0.4558, 0.941, 0.6382], ["O", 0.3534, 0.136, 0.6384], ["O", 0.2708, 0.9786, 0.8124], ["O", 0.2304, 0.0156, 0.8757], ["O", 0.5644, 0.4118, 0.679], ["O", 0.4706, 0.9486, 0.8558], ["Ge", 0.9906, 0.9617, 0.6708], ["Sc", 0.9252, 0.6135, 0.8182], ["Ge", 0.7739, 0.1884, 0.7135], ["O", 0.8531, 0.5225, 0.6834], ["Ge", 0.4602, 0.2171, 0.7802], ["O", 0.8407, 0.4204, 0.7966], ["Sc", 0.6826, 0.5289, 0.9317], ["Ge", 0.4997, 0.6978, 0.9463], ["O", 0.5854, 0.579, 0.7255], ["Ge", 0.3246, 0.4779, 0.6536], ["Ge", 0.9865, 0.6215, 0.6561]]}, "definitions": "The barrier for holes is the channel's valence edge less the insulator's, and that for electrons is the insulator's conduction edge less the channel's. By our own rule, the glass's valence edge passes over one filled level for every 20 anions, which in oxides usually puts it 0.2 to 0.7 eV under the highest, and with nitrogen can put it further. Its conduction edge passes over up to as many empty levels that are spread over fewer than ten atoms.", "run_times": ["r²SCAN and HSE06 on the channel's crystal (4 atoms): 11 s on 16 vCPUs (Intel Xeon).", "melt, quench and vibrations of the glass with PET-MAD, 6 runs (112 atoms): 1,187 to 1,273 s each on 4 vCPUs (Intel Xeon).", "r²SCAN relaxation of the glass in the DFT code, 6 runs (112 atoms): 120 to 561 s each on 16 vCPUs (AMD EPYC).", "levels of the glass in the DFT code, once with HSE06 and twice with dielectric-dependent PBE0, 6 runs (112 atoms): 342 to 912 s each on 16 vCPUs (AMD EPYC, Intel Xeon).", "melt and quench of the insulator on the channel with PET-MAD, 10 runs (289 atoms): 806 to 1,917 s each on 16 vCPUs (AMD EPYC, Intel Xeon).", "r²SCAN relaxation of the stack in the DFT code, 10 runs (379 atoms): 399 to 1,621 s each on 16 vCPUs (AMD EPYC, Intel Xeon)."]}